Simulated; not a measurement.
{"formula": "Mg6In2N", "space_group": "P4/mmm", "property": "Bader charges", "method": {"name": "r²SCAN, with Bader's analysis of the density", "program": "our DFT code", "known_error": "In our tests on over 100 crystals, our DFT code's and VASP's mean charges of an element differed by 0.01 e in the median, and by about 0.3 e at most, in perchlorates, where our DFT code's match a calculation with all the electrons."}, "notes": ["Sites are numbered by element in the order of the structure's list, and are given only where an element's atoms differ by 0.05 e or more.", "A Bader charge is not an oxidation state: in a salt it's usually smaller, and in an alloy it also counts how the atoms share the space.", "Our own script averages the atoms' charges, and gives any maximum of the density on a bond between two like atoms of a non-metal or metalloid to those atoms.", "Electrons between the atoms, as in an electride, count as an atom's unless the density has a maximum there."], "values": {"mean_charges_e": {"Mg": 1.48, "In": -3.12, "N": -2.61}, "charges_of_unlike_sites_e": {"Mg1": 1.33, "Mg2": 1.61, "Mg3": 1.5}, "mean_basin_volumes_Å3": {"Mg": 7.5, "In": 52.1, "N": 22.2}}, "structure": {"cell": {"a": 4.415, "c": 8.783}, "sites": [["Mg", "2e", 0, 0.5, 0.5], ["Mg", "2f", 0, 0.5, 0], ["Mg", "2g", 0, 0, 0.2402], ["In", "2h", 0.5, 0.5, 0.2637], ["N", "1a", 0, 0, 0]], "relaxed_in": "r²SCAN", "starting_structure": "a calculated one, made by putting other elements into a structure from the Materials Project or the Crystallography Open Database and relaxing it with the learned potential PET-OMat"}, "ground_state": {"method": "r²SCAN", "program": "our DFT code", "energy_above_hull_meV_per_atom": 36, "magnetic_order": "none"}, "run_times": {"this_property": ["Our DFT code, r²SCAN single point with Bader charges (9 atoms, 512 k-points): 20 s on 4 vCPUs (AMD EPYC)."]}}